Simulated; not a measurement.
{"formula": "SrGa3Sn", "space_group": "Imm2", "property": "electric field gradients and quadrupole couplings", "method": {"name": "r²SCAN", "program": "dft", "known_error": "In our tests on 74 crystals, 83 quadrupole couplings of various elements lay typically 10% from the measured ones, and within 25% four times in five, though small ones can be far off."}, "notes": ["The gradients are for atoms at rest. Vzz is the tensor's principal value of largest size. A coupling is the size of eQVzz/h, for the isotope's tabulated quadrupole moment Q (Stone, IAEA, INDC(NDS)-0833, 2021). A site's number counts its element's sites in the structure's order.", "Spin–orbit coupling is left out, which can move the gradients at and beside Sn. In our tests it moved some heavy elements' by next to nothing, and Bi's in Bi₂Se₃ by over half.", "The remaining notes are on the crystal's structure and ground state.", "r²SCAN puts grey tin, the reference for Sn, about 0.1 eV per atom too far below white tin, the metal (against the real difference in Mehl et al., arXiv:2010.07168). So a metal's formation energy can be about 0.1 eV too high for each Sn atom, as our fit to measured intermetallics also finds, with a wide scatter. That changes its energy above the hull only where elemental Sn is a competing phase."], "caution": "Some of these results are doubtful; see the notes after them.", "structure": {"cell": {"a": 4.559, "b": 4.924, "c": 10.602}, "sites": [["Sr", "2a", 0, 0, 0], ["Ga", "2a", 0, 0, 0.3645], ["Ga", "2b", 0, 0.5, 0.2664], ["Ga", "2b", 0, 0.5, 0.7503], ["Sn", "2a", 0, 0, 0.6185]], "relaxed_in": "r²SCAN", "starting_structure": "a calculated one from the Alexandria database"}, "values": {"sites": {"Sr": {"Vzz_1e21_V_per_m2": -1.47, "asymmetry": 0.09, "isotope": "87Sr", "quadrupole_coupling_size_MHz": 10.8, "highest_NQR_line_MHz": 1.8}, "Ga1": {"Vzz_1e21_V_per_m2": -2.14, "asymmetry": 0.11, "Vzz_axis": "along a", "isotope": "69Ga", "quadrupole_coupling_size_MHz": 8.83, "highest_NQR_line_MHz": 4.43}, "Ga2": {"Vzz_1e21_V_per_m2": -3.92, "asymmetry": 0.17, "Vzz_axis": "along c", "isotope": "69Ga", "quadrupole_coupling_size_MHz": 16.2, "highest_NQR_line_MHz": 8.15}, "Ga3": {"Vzz_1e21_V_per_m2": 6.0, "asymmetry": 0.46, "Vzz_axis": "along b", "isotope": "69Ga", "quadrupole_coupling_size_MHz": 24.8, "highest_NQR_line_MHz": 12.8}, "Sn": {"Vzz_1e21_V_per_m2": 3.23, "asymmetry": 0.14}}}, "ground_state": {"method": "r²SCAN", "program": "dft", "energy_above_hull_meV_per_atom": 58, "magnetic_order": "none"}, "notes_on_the_results": {"notes": ["By Löwdin's projections, Ga1's p orbital along the axis of Vzz holds 0.78 electrons, and the two across it 0.73 each on average; Ga2's p orbital along the axis of Vzz holds 0.76 electrons, and the two across it 0.62 each on average; Ga3's p orbital along the axis of Vzz holds 0.57 electrons, and the two across it 0.72 each on average. These counts move charge from anions to cations, so they compare only between sites with like neighbours, and to about 0.03 electron. In our tests an imbalance of under 0.2 electron followed the gradient poorly.", "At Sr and Sn, a coarser mesh of k-points may change the gradient by up to a quarter, or by 0.04 × 10²¹ V/m² where it is small."]}, "run_times": {"this_property": ["r²SCAN single point with electric field gradients (5 atoms, 3,456 k-points): 25 s on 16 vCPUs (AMD EPYC).", "r²SCAN single point with electric field gradients (5 atoms, 1,600 k-points): 44 s on 4 vCPUs (Intel Xeon).", "r²SCAN single point (5 atoms, 864 k-points): 34 s on 4 vCPUs (Intel Xeon).", "Together these used 12 vCPU-minutes."]}}